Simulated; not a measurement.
{"formula": "Rb2Cd2PdCl8", "space_group": "C2/m", "property": "relaxed structure and formation energy", "method": {"name": "r²SCAN+rVV10", "program": "dft"}, "notes": ["A learned potential took the relaxation's first steps, and DFT finished it. No distortion of lower symmetry was looked for, except any that an order of spins or orbitals brings, so the crystal may be unstable against one.", "The hull is built from a list of measured and predicted phases of these elements, in the same method. Most of those were relaxed by a learned potential and then loosely by DFT, which in a few left the potential's cell as it was.", "In our tests the cohesive energies of 22 transition metals missed by 0.4 eV per atom on average, and a compound carries its elements' errors in proportion.", "A label such as Cl1 counts that element's sites, in the structure's order.", "Our list of phases has no other structure of this formula, so none was compared.", "In our tests on compounds of Rh, Ir, Pd, Pt or Au with oxygen or a halogen, the gap in r²SCAN+rVV10 was typically 30 to 50% narrower than HSE06's, which may itself be too wide."], "values": {"formation_energy_eV_per_atom": -1.54, "energy_above_hull_meV_per_atom": 35, "cohesive_energy_eV_per_atom": 3.02, "band_gap_eV": 2.08, "gap_is_direct": true, "least_direct_gap_eV": 2.08, "density_g_per_cm3": 3.9, "volume_Å3_per_atom": 25.72, "magnetic_order": "none", "dimensions_of_bonding": 3, "is_polar": false, "nearest_neighbours_Å": {"Pd–Cl": 2.31, "Cd–Cl": 2.45, "Rb–Cl": 3.22}, "neighbours": {"Rb": "10 Cl at 3.22 to 3.53 Å", "Cd": "7 Cl (5 at 2.45 to 2.83 and 2 at 3.36 Å) [distorted CdCl₇ pentagonal bipyramid]", "Pd": "4 Cl at 2.31 Å [PdCl₄ square, angles 86 to 94°]", "Cl1": "2 Cd at 2.51 and 2.67 Å (97° apart) and 2 Rb at 3.51 Å", "Cl2": "3 Cd (1 at 2.45 and 2 at 3.36 Å) and 2 Rb at 3.22 and 3.53 Å", "Cl3": "1 Pd at 2.31 Å, 1 Cd at 2.83 Å (Pd–Cl–Cd 88°) and 3 Rb (1 at 3.32 and 2 at 3.40 Å)"}, "shortest_distances_of_other_pairs_Å": {"Cd–Pd": 3.59, "Cd–Cd": 3.87}, "lowest_mixture_of_other_formulas": [{"formula": "RbCdCl3", "space_group": "Pnma", "share_of_atoms": 0.385, "formation_energy_eV_per_atom": -1.829, "structure_is_from": "the Materials Project"}, {"formula": "RbPdCl3", "space_group": "Pm-3m", "share_of_atoms": 0.385, "formation_energy_eV_per_atom": -1.408, "structure_is_from": "the Materials Project"}, {"formula": "CdCl2", "space_group": "R-3m", "share_of_atoms": 0.231, "formation_energy_eV_per_atom": -1.429, "structure_is_from": "the Materials Project"}], "energy_above_that_mixture_meV_per_atom": 35}, "structure": {"cell": {"a": 11.702, "b": 6.562, "c": 9.146, "beta": 107.83}, "sites": [["Rb", "4i", 0.3869, 0, 0.174], ["Cd", "4i", 0.1299, 0, 0.4106], ["Pd", "2a", 0, 0, 0], ["Cl", "4i", 0.0948, 0, 0.6854], ["Cl", "4i", 0.3493, 0, 0.5082], ["Cl", "8j", 0.1247, 0.2405, 0.1522]], "relaxed_in": "r²SCAN+rVV10", "before_relaxation": {"source": "a calculated one from the Open Quantum Materials Database", "space_group": "C2/m", "cell": {"a": 11.745, "b": 6.833, "c": 9.436, "beta": 107.82}, "sites": [["Rb", "4i", 0.3922, 0, 0.1796], ["Cd", "4i", 0.1286, 0, 0.4052], ["Pd", "2a", 0, 0, 0], ["Cl", "4i", 0.0937, 0, 0.6826], ["Cl", "4i", 0.3464, 0, 0.5062], ["Cl", "8j", 0.1243, 0.2345, 0.1489]]}}, "notes_on_the_results": {"notes": ["Through its 7 Cl, Cd shares edges with 3 Cd and 1 Pd, and corners with 2 Cd. Through its 4 Cl, Pd shares edges with 2 Cd. That count leaves out Rb.", "The formation energy is relative to bcc Rb, hcp Cd, fcc Pd (ferromagnetic in r²SCAN+rVV10, unlike the real metal; the moments lower that metal by about 10 meV per Pd atom) and Cl₂ molecules.", "No moments survive from a start with parallel spins.", "The band gap is direct, at the zone-boundary point k = (0.5, 0.5, 0). The conduction bands are as low at a point near k = (0, 0.5, 0), to within 0.01 eV. Here k is in the reciprocal axes of the conventional cell."], "on_the_method": {"known_error": "On compounds with a large volume per atom in our tests, it missed measured formation enthalpies by 0.06 eV per atom and volumes by 1.7% on average. Its competing phases and elements may have used any of our builds. Put on one zero, their energies agreed within 0.13 meV per atom in nine of ten, but about one magnetic run in fifty ended in another state."}}, "run_times": {"relaxation_and_ground_state": ["The learned potential PET-MAD, first guess at the structure, which DFT may not use (13 atoms): 12 s on 4 vCPUs (Intel Xeon).", "r²SCAN+rVV10 single point (13 atoms, 30 k-points, spin-polarised): 30 s on 4 vCPUs (Intel Xeon).", "r²SCAN+rVV10 single point (13 atoms, 135 k-points): 19 s on 16 vCPUs (Intel Xeon).", "r²SCAN+rVV10 relaxation (13 atoms, 30 k-points, 6 steps): 21 s on 16 vCPUs (Intel Xeon).", "r²SCAN+rVV10 single point with band energies, 2 runs (13 atoms, 30 k-points): 9 s (bands at 42 k-points) and 36 s (bands at 79 k-points) on 16 vCPUs (Intel Xeon).", "Together these used 25 vCPU-minutes."]}}